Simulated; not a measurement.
{"formula": "Cu3Co3Te2O12", "space_group": "I2_13", "property": "magnetic ground state among collinear orders", "method": {"name": "r²SCAN+U (U = 3 eV on Cu and 2.3 eV on Co)", "program": "dft", "known_error": "On oxides and halides with a U in our tests, it told rightly whether a magnet has a net moment or is an antiferromagnet in 158 of 184, missed measured ordered moments by 0.3 μB on average, and gave an order to 10 of 11 that really have none. Its competing phases and elements may have used any of our builds. Put on one zero, their energies agreed within 0.13 meV per atom in nine of ten, but about one magnetic run in fifty ended in another state."}, "notes": ["The moments are spins alone, and a site's is that within a sphere whose radius is about 0.4 of its atom's shortest bond.", "A label such as O1 counts that element's sites, in the structure's order.", "The values with spin–orbit coupling rest on a further run, with no atom moved and the spins started along c. All the others leave it out.", "In our tests on ten oxides and oxychlorides of divalent Cu, the gap in r²SCAN with a U missed measured ones by 0.4 eV on average, and was from 1.0 too narrow to 0.4 too wide.", "Where Cu is beyond divalent, the gap and the moments can be false: r²SCAN with a U gave both to LaCuO₃, whose films are paramagnetic metals (Wang et al., arXiv:2504.07369, 2025)."], "caution": "Some of these results are doubtful; see the notes after them.", "values": {"magnetic_order": "ferrimagnetic", "kind_of_order_is_decided_in_this_method": true, "net_moment_μB_per_formula_unit": 3.0, "magnetisation_T": 0.16, "site_moments_μB": {"Cu": [0.72, -0.72], "Co": [2.59, -2.59], "O1": [0.09, 0.03, -0.02], "O2": [0.05, -0.01]}, "with_spin_orbit": {"sizes_of_spin_moments_μB": {"Cu": 0.72, "Co": 2.59}, "net_spin_moment_μB_per_formula_unit": 3.0}, "without_it_on_the_same_k_points": {"sizes_of_spin_moments_μB": {"Cu": 0.72, "Co": 2.59}, "net_spin_moment_μB_per_formula_unit": 3.0}, "list_of_orders": [{"order": "the ground state's order (spins opposed in 5/6 of the Co–Cu pairs at 3.17 Å, half at 3.21 Å and 2/3 of the Cu–Cu pairs at 3.62 Å)", "energy_meV_per_magnetic_atom": -8.7}, {"order": "spins opposed in 5/6 of the Co–Cu pairs at 3.17 Å, 5/6 at 3.21 Å and none of the Cu–Cu pairs at 3.62 Å", "energy_meV_per_magnetic_atom": -8.5}, {"order": "Co opposed to Cu (spins opposed in all of the Co–Cu pairs at 3.17 Å, all at 3.21 Å and none of the Cu–Cu pairs at 3.62 Å)", "energy_meV_per_magnetic_atom": -8.2}, {"order": "parallel spins", "energy_meV_per_magnetic_atom": 0}]}, "structure": {"cell": {"a": 9.59}, "sites": [["Cu", "12b", 0.4697, 0, 0.25], ["Co", "12b", 0.9646, 0, 0.25], ["Te", "8a", 0.254, 0.254, 0.254], ["O", "24c", 0.1078, 0.3759, 0.8265], ["O", "24c", 0.114, 0.1288, 0.3328]], "relaxed_in": "r²SCAN+U (U = 3 eV on Cu and 2.3 eV on Co)", "starting_structure": "a calculated one from the Materials Project"}, "ground_state": {"method": "r²SCAN+U", "program": "dft", "energy_above_hull_meV_per_atom": 4}, "notes_on_the_results": {"notes": ["By their coarse meshes of k-points, the list's energies can be several meV off.", "Spins are opposed in 5/6 of the Co–Cu pairs at 3.17 Å and in half at 3.21 Å.", "This is the lowest state found from 25 collinear starts. The list's distances and energies, per Cu or Co atom, are from rougher runs with fewer k-points, on the structure relaxed from parallel spins. With the two compared states relaxed and with the full k-points, this state lies 9.1 meV per Cu or Co atom below parallel spins. The list leaves out further states, from −8.1 up.", "The electrons with a U may settle in several states, and this is the lowest that a search found in this cell."]}}